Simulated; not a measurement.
{"subject": "Diffusion of one F adatom on Mo(110)", "series": ["Adatoms on Mo(110), in which the adatom changes", "F adatoms on metals' bcc (110) faces, in which the substrate's metal changes"], "substrate": "The cell has Mo₆₄ and one adatom, in 10.89 × 10.89 Å at 109°, and is 22.2 Å high. It was cut from the bcc crystal (a = 3.143 Å in r²SCAN+rVV10), with close-packed rows along x, and its lowest 32 atoms are held. The clean slab was relaxed in each semilocal method, also from one random shake, which found nothing lower by over 0.02 eV. No other reconstruction was tried, whatever the real face does.", "method": {"r²SCAN+rVV10": "Plane-wave PAW in the DFT code, with a cutoff of 570 eV (the middle of a smooth one), 3 × 3 k-points centred on Γ, Gaussian smearing of 0.15 eV extrapolated to zero, and a dipole correction. Sites and saddles were run without spin, unless a test of each found a lower magnetic state. Each site and saddle is converged to 0.03 eV/Å on DFT's own forces, and each saddle's DFT curvature along its path is negative or nearly zero, unless a doubt says otherwise. Forces had an SCF tolerance of 1e-6 eV an atom, which is looser than the default. Each energy had the default, and the program's search for lower electronic states.", "PBEsol": "Converged in the same way at its own lattice constant (-0.4%), with a cutoff of 510 eV. Its points began at r²SCAN+rVV10's, and it had no search of its own for other sites or paths.", "RPBE": "Converged in the same way at its own lattice constant (+1.0%), with a cutoff of 510 eV. Its points began at r²SCAN+rVV10's, and it had no search of its own for other sites or paths.", "search": "The learned potential PET-MAD-S v1.6.0 and then PET-OMAD-S v1.0.0, corrected to this case's 24 r²SCAN+rVV10 points, proposed the structures. From 6 unlike places it found 3 sites and traced 4 paths between sites. Exchange with the surface's atoms isn't covered. Every energy here is DFT's, but which sites a saddle joins, and the stability of each point in other directions, rest on that corrected potential.", "left_out": "The energies have no zero-point or thermal part, and no spin–orbit coupling. The cell is neutral, and the surface has no defects but those named."}, "known_errors": ["Against 87 measured barriers on flat faces, mostly of metals, r²SCAN+rVV10's median error is 26% (0.08 eV), more often too high than too low, which misses our mark of 20%. Between cases that share an adatom or a substrate and differ by over 0.1 eV, it has the right order in 169 of 186 pairs, with a mean error of 47% of the mean difference. The measurements have errors too, and those of different laboratories sometimes differ severalfold. On the 67 that all three have, the median errors are 25% in r²SCAN+rVV10, 26% in PBEsol and 19% in RPBE.", "Against 26 measured adsorption energies of metal atoms, nearly all on metals, r²SCAN+rVV10's median error is 26% (0.53 eV; always guessing the measured median gives 15%), and it binds too strongly in 21. That misses our mark of 10%.", "A harder search from other starts, begun on another potential, was made for 24 random cases of this sort. It changed none of 31 barriers by over 0.03 eV, and 2 more had a value in only one of the searches. Rearranged structures are only met by chance, and it met one over 0.1 eV below the usual search's lowest in 1 of those cases. In one its lowest site was 1.6 eV (20%) higher.", "In 15 random cases on flat metals, two more layers with a finer k-mesh and more vacuum changed barriers by a mean of 0.01 eV (2% of their mean size) and at most 0.03 eV, and adsorption energies by a mean of 0.04 eV (1% or less of their mean size) and at most 0.14 eV. In 1 case the larger cell gave no barrier. In one more the two cells' lowest sites were unlike structures, 2.8 eV apart.", "In 11 random cases on flat metals, a wider cell changed barriers by a mean of 0.01 eV (3% of their mean size) and at most 0.07 eV, and adsorption energies by a mean of 0.04 eV (1% of their mean size) and at most 0.11 eV. In one more the two cells' lowest sites were unlike structures, 1.1 eV apart."], "meanings": "An adsorption energy is from the clean slab and the free atom, and is negative where the atom binds. A barrier for hopping is the highest saddle on the lowest route that was found from the adatom's lowest site to a copy of it, less that site's energy. A structure counts as rearranged, and not as a site, if an atom of the slab has left its place, or if the adatom lies over 2 Å below where it would touch the slab from above (by covalent radii).", "energies_eV": {"barrier for hopping, in the easiest direction": {"r²SCAN+rVV10": 0.062, "PBEsol": 0.031, "RPBE": 0.006}, "barrier for hopping, in any other direction": {"r²SCAN+rVV10": 0.29, "PBEsol": 0.317, "RPBE": 0.276}, "adsorption energy": {"r²SCAN+rVV10": -5.144, "PBEsol": -5.332, "RPBE": -4.654}}, "agreement_between_methods": ["The barrier for hopping spans 0.056 eV among these 3 methods, or 170% of their mean size.", "The adsorption energy spans 0.678 eV among these 3 methods, or 13% of their mean size.", "They agree on the sign of each energy that more than one of them gives."], "rates_per_second": {"about": "At 25, 100, 250 and 400 °C, for crossing one copy of that saddle from the site that its barrier counts from, by transition-state theory with no tunnelling or recrossing. Every method takes r²SCAN+rVV10's prefactors, which treat the adatom alone, on a held slab, as a quantum harmonic oscillator. The prefactors haven't been checked against measurements, and an error of 0.1 eV in a barrier changes a rate 49-fold at 25 °C and 5.6-fold at 400 °C.", "hopping, in the easiest direction": {"prefactor": "4.0e12, 4.0e12, 4.1e12, 4.1e12 (from vibrations of 4.9, 6.2 and 11.1 THz at the site, and 6.8 and 12.1 THz across the saddle)", "note": "The barrier is under 3 kT from 25 °C in r²SCAN+rVV10, PBEsol and RPBE. The motion is then no longer by separate hops, and the rate is only a scale.", "r²SCAN+rVV10": "3.6e11, 5.9e11, 1.0e12, 1.4e12", "PBEsol": "1.2e12, 1.5e12, 2.0e12, 2.4e12", "RPBE": "3.2e12, 3.4e12, 3.5e12, 3.7e12", "fastest_over_slowest": "8.8, 5.7, 3.5, 2.6"}, "hopping, in any other direction": {"prefactor": "5.2e12, 5.1e12, 5.0e12, 5.0e12 (from vibrations of 4.9, 6.2 and 11.1 THz at the site, and 6.7 and 10.0 THz across the saddle)", "r²SCAN+rVV10": "6.5e7, 6.2e8, 8.1e9, 3.4e10", "PBEsol": "2.3e7, 2.7e8, 4.4e9, 2.1e10", "RPBE": "1.1e8, 9.5e8, 1.1e10, 4.3e10", "fastest_over_slowest": "4.9, 3.6, 2.5, 2"}}, "routes_in_r²SCAN+rVV10": {"barrier for hopping, in the easiest direction": "The route runs along [001]. On the corrected potential the route has 2 moves, of 1.7 and 1.7 Å, and advances by (1.8, 2.6) Å.", "barrier for hopping, in any other direction": "The route runs across [001]. On the corrected potential the route has 3 moves, of 0.9, 0.9 and 1.5 Å, and advances by (-2.7, 0.0) Å."}, "sites_and_saddles_in_r²SCAN+rVV10": {"lowest site": {"place": "a threefold site", "nearest_neighbours_A": "1 Mo at 2.13, 2 Mo at 2.29", "height_over_the_clean_slab's_outermost_atom_A": 1.48, "most_displaced_atom_of_the_slab": "Mo, by 0.09 Å", "adatom's_Bader_charge_e": -0.75, "adatom's_Hirshfeld_moment_muB": 0.0, "change_in_the_work_function_eV": -0.01, "atoms_around_the_adatom_A": "F 0.00 0.00 0.00; Mo 1.27 -0.90 -1.46; Mo 0.27 1.75 -1.45; Mo -1.56 -0.83 -1.45; Mo -2.50 1.77 -1.49; Mo -0.61 0.43 -3.60; Mo 3.03 1.73 -1.49; Mo -0.62 -3.43 -1.49; Mo 2.10 0.43 -3.60; Mo 0.29 -2.13 -3.60"}, "saddle of the hop in the easiest direction": {"energy_over_the_lowest_site_eV": 0.062, "place": "0.3 Å from a short bridge", "nearest_neighbours_A": "1 Mo at 2.11, 1 Mo at 2.15", "height_over_the_clean_slab's_outermost_atom_A": 1.65, "most_displaced_atom_of_the_slab": "Mo, by 0.09 Å", "adatom's_Bader_charge_e": -0.74, "adatom's_Hirshfeld_moment_muB": 0.0, "change_in_the_work_function_eV": 0.05, "adatom's_rough_share_of_the_motion_along_the_path": 0.97, "atoms_around_the_adatom_A": "F 0.00 0.00 0.00; Mo 1.35 -0.32 -1.59; Mo -1.43 -0.21 -1.59; Mo 0.40 2.36 -1.67; Mo -0.51 -2.87 -1.68; Mo -2.34 2.33 -1.66; Mo -0.50 1.01 -3.76; Mo 2.21 -2.82 -1.66; Mo 0.40 -1.54 -3.77"}, "saddle of the hop in another direction": {"energy_over_the_lowest_site_eV": 0.29, "place": "a long bridge (the lattice's own site)", "nearest_neighbours_A": "2 Mo at 2.18", "height_over_the_clean_slab's_outermost_atom_A": 1.5, "most_displaced_atom_of_the_slab": "Mo, by 0.08 Å", "adatom's_Bader_charge_e": -0.75, "adatom's_Hirshfeld_moment_muB": 0.0, "change_in_the_work_function_eV": -0.02, "adatom's_rough_share_of_the_motion_along_the_path": 0.88, "atoms_around_the_adatom_A": "F 0.00 0.00 0.00; Mo -0.94 -1.32 -1.46; Mo 0.94 1.32 -1.46; Mo -1.88 1.33 -1.48; Mo 1.88 -1.33 -1.48; Mo 0.00 0.00 -3.62; Mo -0.01 -3.84 -1.50; Mo 0.01 3.84 -1.50; Mo 3.62 1.29 -1.50; Mo -3.62 -1.29 -1.50"}}, "clean_surface": {"work_function_eV": {"r²SCAN+rVV10": 4.75, "PBEsol": 4.72, "RPBE": 4.43}, "top_layer's_d_band_centre_from_the_Fermi_level_eV": {"r²SCAN+rVV10": {"Mo": -0.22}}}, "free_atom": {"moment_muB": {"r²SCAN+rVV10": 1.0, "PBEsol": 1.0, "RPBE": 1.0}}, "run_times": ["r²SCAN+rVV10 relaxation of a bulk metal in the DFT code (1 atoms): 9 s on 8 vCPUs (AMD EPYC).", "r²SCAN+rVV10 relaxation of a clean slab (64 atoms): 388 s on 16 vCPUs (AMD EPYC).", "search for sites and paths on the learned potential PET-MAD-S v1.6.0 (65 atoms): 133 s on 8 vCPUs (AMD EPYC).", "r²SCAN+rVV10 single points that steer the search in the DFT code, 2 runs (65 atoms): 62 to 180 s each on 16 vCPUs (AMD EPYC).", "search for sites and paths on the learned potential PET-OMAD-S v1.0.0, corrected to the DFT points so far, 2 runs (65 atoms): 135 to 178 s each on 8 vCPUs (AMD EPYC, Intel Xeon).", "r²SCAN+rVV10 points that settle a minimum, and its search for lower states, in the DFT code (65 atoms): 457 s on 16 vCPUs (AMD EPYC).", "r²SCAN+rVV10 points that settle a saddle, and its search for lower states, in the DFT code, 3 runs (65 atoms): 933 to 1,404 s each on 16 vCPUs (Intel Xeon, Intel Xeon 6975P-C).", "r²SCAN+rVV10 single point of a clean slab, with the search for lower states, in the DFT code (64 atoms): 1,102 s on 16 vCPUs (Intel Xeon).", "r²SCAN+rVV10 states of a free atom in the DFT code (1 atoms): 36 s on 8 vCPUs (AMD EPYC).", "r²SCAN+rVV10 single points for the adatom's vibrations in the DFT code, 3 runs (65 atoms): 435 to 644 s each on 16 vCPUs (AMD EPYC 9755, Intel Xeon).", "PBEsol relaxation of a bulk metal in the DFT code (1 atoms): 7 s on 8 vCPUs (AMD EPYC).", "PBEsol relaxation of a clean slab, 2 runs (64 atoms): 19 to 195 s each on 16 vCPUs (AMD EPYC).", "PBEsol single point of a clean slab, with the search for lower states, in the DFT code (64 atoms): 552 s on 16 vCPUs (AMD EPYC).", "PBEsol states of a free atom in the DFT code (1 atoms): 11 s on 8 vCPUs (AMD EPYC).", "PBEsol points that settle a minimum, and its search for lower states, in the DFT code (65 atoms): 510 s on 16 vCPUs (Intel Xeon).", "PBEsol points that settle a saddle, and its search for lower states, in the DFT code, 2 runs (65 atoms): 409 to 600 s each on 16 vCPUs (Intel Xeon).", "RPBE relaxation of a bulk metal in the DFT code (1 atoms): 7 s on 8 vCPUs (AMD EPYC).", "RPBE relaxation of a clean slab, 2 runs (64 atoms): 21 to 323 s each on 16 vCPUs (AMD EPYC).", "RPBE single point of a clean slab, with the search for lower states, in the DFT code (64 atoms): 1,022 s on 16 vCPUs (Intel Xeon).", "RPBE states of a free atom in the DFT code (1 atoms): 22 s on 8 vCPUs (AMD EPYC 9755).", "RPBE points that settle a minimum, and its search for lower states, in the DFT code (65 atoms): 283 s on 16 vCPUs (AMD EPYC).", "RPBE points that settle a saddle, and its search for lower states, in the DFT code, 2 runs (65 atoms): 439 to 994 s each on 16 vCPUs (Intel Xeon)."]}